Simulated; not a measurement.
{"formula": "Hf15SiO32", "space_group": "P1", "property": "Bader charges", "method": {"name": "r²SCAN, with Bader's analysis of the density", "program": "our DFT code", "known_error": "In our tests on over 100 crystals, our DFT code's and VASP's mean charges of an element differed by 0.01 e in the median, and by about 0.3 e at most, in perchlorates, where our DFT code's match a calculation with all the electrons."}, "notes": ["Sites are numbered by element in the order of the structure's list, and are given only where an element's atoms differ by 0.05 e or more.", "A Bader charge is not an oxidation state: in a salt it's usually smaller, and in an alloy it also counts how the atoms share the space.", "Our own script averages the atoms' charges, and gives any maximum of the density on a bond between two like atoms of a non-metal or metalloid to those atoms.", "The values leave out spin–orbit coupling.", "The remaining notes are on the crystal's structure and ground state.", "The gap in r²SCAN is typically 20 to 30% too narrow, by our tests."], "values": {"mean_charges_e": {"Hf": 2.74, "Si": 3.3, "O": -1.39}, "charges_of_unlike_sites_e": {"Hf1": 2.75, "Hf2": 2.75, "Hf3": 2.7, "Hf4": 2.69, "Hf5": 2.73, "Hf6": 2.73, "Hf7": 2.73, "Hf8": 2.76, "Hf9": 2.75, "Hf10": 2.74, "Hf11": 2.75, "Hf12": 2.74, "Hf13": 2.75, "Hf14": 2.73, "Hf15": 2.73, "O1": -1.34, "O2": -1.34, "O3": -1.36, "O4": -1.54, "O5": -1.35, "O6": -1.39, "O7": -1.33, "O8": -1.54, "O9": -1.57, "O10": -1.35, "O11": -1.33, "O12": -1.37, "O13": -1.54, "O14": -1.36, "O15": -1.33, "O16": -1.34, "O17": -1.39, "O18": -1.39, "O19": -1.39, "O20": -1.34, "O21": -1.36, "O22": -1.37, "O23": -1.37, "O24": -1.39, "O25": -1.37, "O26": -1.35, "O27": -1.37, "O28": -1.38, "O29": -1.35, "O30": -1.39, "O31": -1.39, "O32": -1.4}, "mean_basin_volumes_Å3": {"Hf": 9.9, "Si": 2.9, "O": 12.1}}, "structure": {"cell": {"a": 6.956, "b": 7.61, "c": 10.207, "alpha": 87.2, "beta": 88.78, "gamma": 87.36}, "sites": [["Hf", "1a", 0, 0, 0], ["Hf", "1a", 0.0007, 0.0072, 0.513], ["Hf", "1a", 0.2418, 0.3102, 0.8055], ["Hf", "1a", 0.2432, 0.7667, 0.2504], ["Hf", "1a", 0.2448, 0.3096, 0.3071], ["Hf", "1a", 0.4885, 0.0546, 0.0388], ["Hf", "1a", 0.4917, 0.0534, 0.5418], ["Hf", "1a", 0.4909, 0.5608, 0.0075], ["Hf", "1a", 0.4955, 0.5685, 0.5143], ["Hf", "1a", 0.7413, 0.2654, 0.774], ["Hf", "1a", 0.7424, 0.2628, 0.2765], ["Hf", "1a", 0.7421, 0.7934, 0.7641], ["Hf", "1a", 0.7422, 0.8058, 0.2741], ["Hf", "1a", 0.9669, 0.5019, 0.0423], ["Hf", "1a", 0.9728, 0.5139, 0.5413], ["Si", "1a", 0.2439, 0.7758, 0.7554], ["O", "1a", 0.0158, 0.8441, 0.3612], ["O", "1a", 0.0183, 0.3112, 0.1845], ["O", "1a", 0.0246, 0.3107, 0.6784], ["O", "1a", 0.0479, 0.8159, 0.8495], ["O", "1a", 0.2164, 0.5026, 0.9322], ["O", "1a", 0.2155, 0.5283, 0.4219], ["O", "1a", 0.2164, 0.9823, 0.1335], ["O", "1a", 0.2327, 0.9478, 0.6485], ["O", "1a", 0.2649, 0.5872, 0.6749], ["O", "1a", 0.2636, 0.082, 0.4213], ["O", "1a", 0.2642, 0.0824, 0.9083], ["O", "1a", 0.293, 0.5358, 0.1679], ["O", "1a", 0.4368, 0.7605, 0.8508], ["O", "1a", 0.4577, 0.2373, 0.68], ["O", "1a", 0.4641, 0.2093, 0.1922], ["O", "1a", 0.4672, 0.767, 0.3688], ["O", "1a", 0.5246, 0.326, 0.4211], ["O", "1a", 0.5305, 0.3136, 0.922], ["O", "1a", 0.5326, 0.798, 0.1174], ["O", "1a", 0.5595, 0.8021, 0.6087], ["O", "1a", 0.6979, 0.4727, 0.1433], ["O", "1a", 0.7053, 0.4877, 0.6531], ["O", "1a", 0.7108, 0.0166, 0.3986], ["O", "1a", 0.7177, 0.9958, 0.8973], ["O", "1a", 0.7629, 0.5907, 0.9049], ["O", "1a", 0.7705, 0.5846, 0.4021], ["O", "1a", 0.7766, 0.0612, 0.6512], ["O", "1a", 0.7826, 0.0518, 0.1466], ["O", "1a", 0.9383, 0.7572, 0.6116], ["O", "1a", 0.9473, 0.2617, 0.9241], ["O", "1a", 0.9539, 0.2685, 0.4278], ["O", "1a", 0.9615, 0.7415, 0.1253]], "relaxed_in": "r²SCAN", "starting_structure": "a calculated one from the Open Quantum Materials Database"}, "ground_state": {"method": "r²SCAN", "program": "our DFT code", "energy_above_hull_meV_per_atom": 63, "magnetic_order": "none"}, "run_times": {"this_property": ["Our DFT code, r²SCAN single point with Bader charges (48 atoms, 72 k-points): 2.0 min on 16 vCPUs (Intel Xeon)."]}}